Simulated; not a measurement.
{"series": "Zr(CH3O)(MeCp)(CH3)* (MeCp is methylcyclopentadienyl, C6H7), on the clean faces of conductors", "what_changes": "the face", "about": "These values are gathered from the members' own records, and the series may have further members that aren't given here. A pair of members is compared in the methods that have both. The methods disagree on it if two put it in opposite orders, each by more than any stated margin, and it's otherwise too close to tell if one is within that margin. Signs are counted likewise. A percentage is null where the mean size is within the margin. Agreement between methods doesn't show that they're right.", "quantities": [{"quantity": "the energy of Zr(solid) + 8 CH4(g) + H2O(g) → Zr(CH3O)(MeCp)(CH3)* + 10.5 H2(g), in eV", "methods_and_checks": ["Plane-wave PAW DFT. rev-vdW-DF2 made the structures and vibrations, from starts that learned potentials proposed, and r²SCAN+rVV10, optB88-vdW and RPBE are single points on those structures. optB88-vdW is close kin to rev-vdW-DF2, so their agreement shows little, and RPBE has no dispersion, so it binds large fragments too weakly. A star marks what is adsorbed. Each fragment is alone in its cell on a clean face, where a film that grows is crowded and rough. Energies are electronic, with no zero-point energy unless they say so. Against 9 binding energies of H, O and small molecules on Ru, Rh and Ir, derived from measurements, the mean absolute error was 0.33 eV (29% of the mean size) in rev-vdW-DF2, 0.49 (43%) in r²SCAN+rVV10, 0.33 (29%) in optB88-vdW and 0.29 (25%) in RPBE. In rev-vdW-DF2, all of them were too strong. RPBE's error is mostly that of NH₃ and two alkanes, which it binds too weakly or not at all. In rev-vdW-DF2, 7 differences between them of over 0.2 eV (0.61 on average) were 25% off, and 100% had the right sign. So rev-vdW-DF2 missed our pass mark (0.2 eV and 25%, with differences under 50% off and 85% right in sign). Trends between faces are barely tested. No measured case had a halogen, a precursor or a large ligand, or was on Mo or a compound. In all 26 whole reactions that were checked against tabulated enthalpies (of metal halides, carbonyls and RuO₄), all four methods put the way from the gaseous precursor to the film too far uphill, by a mean 1.6 to 1.9 eV a molecule (47% to 57% of the mean size). Their spread doesn't show this error, and how it's shared among the steps is unknown."], "members": [{"member": "D0₂₃-ZrAl₃(110)", "rev-vdW-DF2": 3.86, "r²SCAN+rVV10": 4.42, "optB88-vdW": 3.66, "RPBE": 6.41}, {"member": "ZrSi₂(021)", "rev-vdW-DF2": 3.64, "r²SCAN+rVV10": 4.28, "optB88-vdW": 3.45, "RPBE": 6.58}], "agreement": {"margin": 0.05, "all methods but RPBE": {"on_each_member's_sign": {"agree": 2, "disagree": 0}, "on_each_pair's_order": {"agree": 1, "disagree": 0}}, "all methods": {"on_each_member's_sign": {"agree": 2, "disagree": 0}, "on_each_pair's_order": {"agree": 0, "disagree": 1}}, "r²SCAN+rVV10 against rev-vdW-DF2": {"on_each_member's_sign": {"agree": 2, "disagree": 0}, "on_each_pair's_order": {"agree": 1, "disagree": 0}, "mean_difference": 0.6, "mean_absolute_difference_as_percent_of_the_mean_size": 16.0, "mean_absolute_difference_in_changes_between_members_as_percent_of_their_mean_size": 36.4}, "optB88-vdW against rev-vdW-DF2": {"on_each_member's_sign": {"agree": 2, "disagree": 0}, "on_each_pair's_order": {"agree": 1, "disagree": 0}, "mean_difference": -0.195, "mean_absolute_difference_as_percent_of_the_mean_size": 5.2, "mean_absolute_difference_in_changes_between_members_as_percent_of_their_mean_size": 4.5}, "RPBE against rev-vdW-DF2": {"on_each_member's_sign": {"agree": 2, "disagree": 0}, "on_each_pair's_order": {"agree": 0, "disagree": 1}, "mean_difference": 2.75, "mean_absolute_difference_as_percent_of_the_mean_size": 73.2, "mean_absolute_difference_in_changes_between_members_as_percent_of_their_mean_size": 177.3}}}]}